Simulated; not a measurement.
{"formula": "YMg3Zn", "space_group": "P2_1/m", "property": "relaxed structure and formation energy", "method": {"name": "r²SCAN", "program": "dft", "known_error": "On alloys and other crystals with few anions or none in our tests, it missed measured formation enthalpies by 0.05 eV per atom and volumes by 1.5% on average. Its competing phases and elements may have used any of our builds. Put on one zero, their energies agreed within 0.13 meV per atom in nine of ten, but about one magnetic run in fifty ended in another state."}, "notes": ["A learned potential took the relaxation's first steps, and DFT finished it. No distortion of lower symmetry was looked for, except any that an order of spins or orbitals brings, so the crystal may be unstable against one.", "The hull is built from a list of measured and predicted phases of these elements, in the same method. Most of those were relaxed by a learned potential and then loosely by DFT, which in a few left the potential's cell as it was.", "In our tests the cohesive energies of 22 transition metals missed by 0.4 eV per atom on average, and a compound carries its elements' errors in proportion.", "The states at the Fermi level are averaged over about 0.1 eV.", "A label such as Mg1 counts that element's sites, in the structure's order.", "The formation energy is relative to hcp Y (ferromagnetic in r²SCAN, unlike the real metal; the moments lower that metal by about 40 meV per Y atom), hcp Mg and hcp Zn.", "Our list of phases has no other structure of this formula, so none was compared."], "structure": {"cell": {"a": 7.386, "b": 3.983, "c": 8.142, "beta": 106.41}, "sites": [["Y", "2e", 0.1798, 0.25, 0.1643], ["Mg", "2e", 0.0876, 0.25, 0.653], ["Mg", "2e", 0.6564, 0.25, 0.481], ["Mg", "2e", 0.6641, 0.25, 0.0989], ["Zn", "2e", 0.5013, 0.25, 0.7515]], "relaxed_in": "r²SCAN", "before_relaxation": {"source": "a calculated one from the Alexandria database", "space_group": "P2_1/m", "cell": {"a": 7.576, "b": 3.796, "c": 8.401, "beta": 106.94}, "sites": [["Y", "2e", 0.1698, 0.25, 0.1623], ["Mg", "2e", 0.0868, 0.25, 0.6515], ["Mg", "2e", 0.663, 0.25, 0.4878], ["Mg", "2e", 0.6692, 0.25, 0.0957], ["Zn", "2e", 0.5054, 0.25, 0.7515]]}}, "values": {"formation_energy_eV_per_atom": -0.146, "energy_above_hull_meV_per_atom": 52, "cohesive_energy_eV_per_atom": 2.29, "band_gap_eV": 0.0, "states_at_fermi_level_per_eV_per_atom": 0.55, "unenhanced_sommerfeld_coefficient_mJ_per_K2_per_mol_of_atoms": 1.3, "density_g_per_cm3": 3.28, "volume_Å3_per_atom": 22.98, "magnetic_order": "none", "dimensions_of_bonding": 3, "is_polar": false, "nearest_neighbours_Å": {"Mg–Zn": 2.74, "Y–Zn": 3.01}, "neighbours": {"Y": "2 Zn at 3.01 Å (83° apart), 9 Mg at 3.36 to 3.76 Å and 2 Y at 3.76 Å", "Mg1": "1 Zn at 2.93 Å, 7 Mg at 3.05 to 3.17 Å and 2 Y at 3.43 Å", "Mg2": "3 Zn (1 at 2.75 and 2 at 2.77 Å), 6 Mg (1 at 3.10, 3 at 3.13 and 2 at 3.15 Å) and 2 Y at 3.43 Å", "Mg3": "3 Zn (1 at 2.74 and 2 at 2.79 Å), 5 Mg (2 at 3.05, 1 at 3.13 and 2 at 3.20 Å) and 4 Y (2 at 3.36, 1 at 3.69 and 1 at 3.76 Å)", "Zn": "7 Mg at 2.74 to 2.93 Å and 2 Y at 3.01 Å"}, "shortest_distances_of_other_pairs_Å": {"Zn–Zn": 3.98}, "lowest_mixture_of_other_formulas": [{"formula": "Y5Mg13Zn5", "space_group": "Cmcm", "share_of_atoms": 0.92, "formation_energy_eV_per_atom": -0.215, "structure_is_by_analogy": true}, {"formula": "Mg", "share_of_atoms": 0.08}], "energy_above_that_mixture_meV_per_atom": 52}, "notes_on_the_results": {"notes": ["No lower state came from starting with parallel or opposed spins."]}, "run_times": {"relaxation_and_ground_state": ["The learned potential PET-MAD, first guess at the structure, which DFT may not use (10 atoms): 12 s on 4 vCPUs (Intel Xeon).", "r²SCAN single point, 4 runs (10 atoms): from 9 s to 14 s (both of those: 144 k-points, light settings) on 4 vCPUs (AMD EPYC), summing to 47 s.", "r²SCAN single point, 9 runs: from 8 s (10 atoms, 144 k-points, spin-polarised, light settings) to 19 s (20 atoms, 72 k-points, spin-polarised, light settings) on 16 vCPUs (AMD EPYC), summing to 1.8 min.", "r²SCAN relaxation (10 atoms, 168 k-points, 5 steps): 14 s on 16 vCPUs (AMD EPYC).", "r²SCAN single point with band energies (10 atoms, 200 k-points, bands at 294 k-points): 13 s on 16 vCPUs (AMD EPYC).", "Together these used 39 vCPU-minutes."]}}